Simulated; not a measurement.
{"formula": "La3BiSe6", "space_group": "Cmc2_1", "property": "Bader charges", "method": {"name": "r²SCAN+rVV10, with Bader's analysis of the density", "program": "our DFT code", "known_error": "In our tests on over 100 crystals, our DFT code's and VASP's mean charges of an element differed by 0.01 e in the median, and by about 0.3 e at most, in perchlorates, where our DFT code's match a calculation with all the electrons."}, "notes": ["Sites are numbered by element in the order of the structure's list, and are given only where an element's atoms differ by 0.05 e or more.", "A Bader charge is not an oxidation state: in a salt it's usually smaller, and in an alloy it also counts how the atoms share the space.", "Our own script averages the atoms' charges, and gives any maximum of the density on a bond between two like atoms of a non-metal or metalloid to those atoms.", "The values leave out spin–orbit coupling.", "The remaining notes are on the crystal's structure and ground state.", "Without spin–orbit coupling, the gap in r²SCAN+rVV10 of a compound of Pb, Bi or Po can be far wider than the real one, as it is in PbTe and Bi₂Te₃.", "With spin–orbit coupling a gap in r²SCAN+rVV10 is usually too narrow, so it needn't be nearer the real one than the gap without."], "caution": "The crystal's structure or ground state is in some doubt; see the notes after the results.", "structure": {"cell": {"a": 11.533, "b": 14.451, "c": 7.329}, "sites": [["La", "4a", 0, 0.0972, 0], ["La", "8b", 0.185, 0.3992, 0.0965], ["Bi", "4a", 0, 0.324, 0.6147], ["Se", "4a", 0, 0.2675, 0.2442], ["Se", "4a", 0, 0.4919, 0.855], ["Se", "8b", 0.1645, 0.0303, 0.2957], ["Se", "8b", 0.1686, 0.2369, 0.8104]], "relaxed_in": "r²SCAN+rVV10", "starting_structure": "a calculated one from the Alexandria database"}, "values": {"mean_charges_e": {"La": 1.86, "Bi": 1.09, "Se": -1.11}, "charges_of_unlike_sites_e": {"Se1": -1.06, "Se2": -1.15, "Se3": -1.21, "Se4": -1.01}, "mean_basin_volumes_Å3": {"La": 22.2, "Bi": 27.9, "Se": 35.1}}, "ground_state": {"method": "r²SCAN+rVV10", "program": "our DFT code", "energy_above_hull_meV_per_atom": 58, "magnetic_order": "none"}, "notes_on_the_results": {"notes": ["The remaining notes are on the crystal's structure and ground state.", "The ground state's band edges weren't searched for again with spin–orbit coupling, so its gap with that may be too wide."]}, "run_times": {"this_property": ["Our DFT code, r²SCAN+rVV10 single point with Bader charges (20 atoms, 75 k-points): 37 s on 16 vCPUs (AMD EPYC)."]}}